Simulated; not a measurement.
{"step": "cyclo[C(CH2CH3)(SiI3)CHCHCHCH]* → (EtCp)* + SiI3*", "abbreviations": {"EtCp": "ethylcyclopentadienyl, C7H9"}, "face": "IrSi(011)", "about": "Part of a network of reactions for the thermal atomic layer deposition of IrSi on itself. The slab was cut from the crystal at rev-vdW-DF2's lattice (a = 5.556, b = 3.295, c = 6.265 Å), and is 7.4 Å thick, with its lowest 50% of atoms held and Si outermost. In rev-vdW-DF2 it had the lowest surface energy, by only 1 to 3%, of 38 endings of 9 low-index faces that aren't polar, each in its smallest cell, at chemical potentials midway between those of the film's equilibria with its two neighbouring solids. In rev-vdW-DF2's tests of this slab with Cl, CO and an adatom, a finer k-mesh than the energies' moved an energy of adsorption by up to 0.03 eV (1.6%), and more held layers by 0.07 eV (4.1%), where the percentages are of those energies' mean size.", "method": "Plane-wave PAW DFT in our DFT code. rev-vdW-DF2 made the structures and vibrations, from starts that learned potentials proposed, and r²SCAN+rVV10, optB88-vdW and RPBE are single points on those structures. optB88-vdW is close kin to rev-vdW-DF2, so their agreement shows little, and RPBE has no dispersion, so it binds large fragments too weakly. A star marks what is adsorbed. Each fragment is alone in its cell on a clean face, where a film that grows is crowded and rough. Energies are electronic, with no zero-point energy unless they say so. The slab is Ir48Si48, with its lowest 48 atoms held, in a cell of 1.57 nm² by 27.5 Å, with a dipole correction. Its k-mesh is 2×2 shifted for structures and 2×2 shifted for energies, which are extrapolated from a Gaussian smearing of 0.2 eV. Each energy had a search for lower electronic states. rev-vdW-DF2's also tested for a magnet, and the other methods have spin only where it found one. Wavenumbers are with the slab held still, so by the reduced mass the stretch of a bond to one of its atoms is too low, by up to about half where that atom is much the lighter. Reactants and products are each at their lowest found, and apart, from runs that aren't among those timed here. For a metal complex that any cycle doses, a whole silane, H2, O2, O3 and N2O, that is only among the forms in which it lands from the gas. Free molecules and solids were relaxed in rev-vdW-DF2 too, in cells and meshes of their own, and each method has one cutoff for them and the slab. Atoms count as bonded within 1.22 times the sum of their covalent radii plus 0.1 Å, and hollows of different stacking aren't told apart.", "search": "The learned potential PET-MAD began 18 scans and 40 guesses with the bonds half made, and refined the lowest, which it also tried at 24 other places. Another learned potential climbed from 32 copies of the lowest tops. DFT tried 3 of the lowest paths, and a lower one may exist. Moves between sites and conformers are taken to be faster than the step. One calculator jumped between all these structures, which is the likely cause of any warning on its trajectory's energy.", "known_errors": ["Against 15 barriers of small molecules on Ru, Rh, Ir and NiAl, derived from measurements (three are those of functionals that match molecular beams, one of them RPBE), the mean absolute error was 0.41 eV (46% of the mean size) in rev-vdW-DF2, 0.50 (55%) in r²SCAN+rVV10, 0.35 (39%) in optB88-vdW and 0.16 (18%) in RPBE. On average rev-vdW-DF2 put the 7 from the gas 0.56 eV (77%) too low, the 5 splittings on the surface 0.29 eV (31%) too low and the 3 recombinations 0.28 eV (22%) too high. In rev-vdW-DF2, 29 differences between them of over 0.2 eV (0.87 on average) were 58% off, and 86% had the right sign. So rev-vdW-DF2 missed our pass mark (0.2 eV and 25%, with differences under 50% off and 85% right in sign). RPBE met it. Trends between faces are barely tested. No measured case had a halogen, a precursor or a large ligand, or was on Mo or a silicide.", "A random 162 steps were searched again on PET-MAD alone, about three times as hard and from another seed. In rev-vdW-DF2 its top was over 0.1 eV lower (about 14% of a typical barrier) in 24, and that much higher in 11. Only 10 of the lower ones were converged saddles that lead to the products, and those were at most 0.5 eV lower.", "As a test of the program alone, VASP made r²SCAN+rVV10 single points on the same structures for 1099 steps of smaller fragments without spin. Its barriers differed from our DFT code's by a mean 0.004 eV (0.6% of their mean size), and by at most 0.03."], "outcome": "The top is a saddle that was converged on DFT's forces, with a negative curvature along its mode. DFT relaxations from its two sides gave the structures before and after it. Those could stop at 0.05 eV/Å, so either may be a shelf and no true minimum.", "top_above_the_reactants_eV": {"rev-vdW-DF2": 1.06, "r²SCAN+rVV10": 1.29, "optB88-vdW": 0.98, "RPBE": 1.22, "range": "0.31 eV, 27% of their mean size (0.31 eV without RPBE)"}, "top_above_the_free_molecule_eV": {"rev-vdW-DF2": -0.85, "r²SCAN+rVV10": -0.98, "optB88-vdW": -0.89, "RPBE": 1.16, "range": "2.14 eV, 221% of their mean size (0.13 eV without RPBE)", "signs": "differ, but only by RPBE's"}, "reaction_energy_eV": {"rev-vdW-DF2": -1.4, "r²SCAN+rVV10": -1.53, "optB88-vdW": -1.29, "RPBE": -1.22, "range": "0.31 eV, 23% of their mean size (0.24 eV without RPBE)", "signs": "agree"}, "rates": {"about": "By transition-state theory, at kT/h over the highest in free energy of the top and the two sides, with no tunnelling, diffusion or count of equivalent paths. Where two fragments meet, a constant is per site, and is to be multiplied by both coverages. The adsorbate's atoms vibrate harmonically on a rigid slab, with imaginary modes and those under 50 cm⁻¹ raised to that, which understates the entropy of what is loosely bound.", "°C": [200, 300, 400], "forward": {"rev-vdW-DF2_zero_point_change_to_the_top_eV": -0.05, "rev-vdW-DF2_prefactor_over_the_top_at_300_°C_per_s": "1.3e+14", "log10_rate_constant_per_s": {"rev-vdW-DF2": [3.3, 5.3, 6.7], "r²SCAN+rVV10": [0.9, 3.3, 5.0], "optB88-vdW": [4.2, 6.0, 7.3], "RPBE": [1.6, 3.9, 5.5], "range": [3.3, 2.7, 2.3], "range_without_RPBE": [3.3, 2.7, 2.3]}}, "backward": {"rev-vdW-DF2_zero_point_change_to_the_top_eV": -0.03, "rev-vdW-DF2_prefactor_over_the_top_at_300_°C_per_s": "3.2e+12", "log10_rate_constant_per_s": {"rev-vdW-DF2": [-13.4, -8.9, -5.7], "r²SCAN+rVV10": [-17.2, -12.0, -8.4], "optB88-vdW": [-11.3, -7.2, -4.2], "RPBE": [-13.2, -8.7, -5.5], "range": [5.9, 4.8, 4.2], "range_without_RPBE": [5.9, 4.8, 4.2]}}, "from_the_gas": {"about": "Of an ideal gas that is trapped at every collision, and then either leaves or takes this step, on 15 sites a nm².", "collisions_per_site_and_s_at_10_Pa": [3600.0, 3300.0, 3000.0], "log10_chance_per_collision": {"rev-vdW-DF2": [0.0, 0.0, -0.3], "r²SCAN+rVV10": [0.0, 0.0, 0.0], "optB88-vdW": [0.0, 0.0, -0.1], "RPBE": [-18.8, -16.5, -15.0], "range": [18.8, 16.5, 15.0], "range_without_RPBE": [0.0, 0.0, 0.3]}}}, "in_rev-vdW-DF2": {"apart": {"cyclo[C(CH2CH3)(SiI3)CHCHCHCH]*": "C to 1 Si (×2); C to 1 Ir (×2)", "(EtCp)*": "C to 1 Si (×2); C to 1 Ir", "SiI3*": "I to 1 Si (×2); Si to 1 Ir"}, "along_the_path": {"before": {"eV_against_the_top_on_the_structures_mesh": -0.31, "parting_C8–Si9_Å": 1.97, "bonded": "I to 1 Si; C to 1 Ir; C to 1 Si"}, "top": {"eV_against_the_top_on_the_structures_mesh": 0.0, "parting_C8–Si9_Å": 2.49, "bonded": "I to 1 Si (×2); C to 1 Ir; C to 1 Si"}, "after": {"eV_against_the_top_on_the_structures_mesh": -0.83, "parting_C8–Si9_Å": 4.39, "bonded": "I to 1 Si (×2); C to 1 Si"}}, "at_the_top": {"bonds_to_the_slab_Å": {"I10–Si(s)": [2.89], "I12–Si(s)": [3.02], "C13–Ir(s)": [2.27], "C15–Si(s)": [1.94]}, "own_bonds_Å": {"C1–C5": 1.52, "C5–C8": 1.5, "Si9–I10": 2.65, "Si9–I11": 2.52, "Si9–I12": 2.63, "C8–C13": 1.49, "C13–C15": 1.53, "C15–C17": 1.47, "C8–C19": 1.45, "C17–C19": 1.36}, "bader_charge_e": -0.68, "bader_charges_e": {"C1": 0.02, "C5": 0.02, "C8": -0.09, "Si9": 0.93, "I10": -0.31, "I11": -0.41, "I12": -0.32, "C13": -0.11, "C15": -0.57, "C17": -0.02, "C19": -0.04}, "work_function_eV": {"clean": 4.95, "with_it": 4.6}, "d_band_centre_of_the_bonded_atoms_when_clean_eV": -2.08, "largest_move_of_a_slab_atom_Å": 0.21, "wavenumbers_cm-1": "115i 18 24 28 35 50 52 58 73 75 89 109 134 154 168 195 250 257 267 300 343 356 434 540 611 629 744 770 790 824 891 921 931 952 973 1015 1029 1053 1092 1143 1179 1200 1212 1238 1319 1357 1369 1382 1437 1447 1499 2706 2805 2924 2936 2975 2998 3017 3100 3123", "structure_Å": "C1 0.00 0.00 3.63; H2 0.30 1.03 3.39; H3 0.87 -0.51 4.06; H4 -0.77 0.06 4.42; C5 -0.50 -0.69 2.37; H6 -1.25 -0.07 1.85; H7 0.34 -0.72 1.64; C8 -0.99 -2.10 2.51; Si9 -3.05 -1.44 3.74; I10 -3.70 0.98 2.89; I11 -3.24 -1.38 6.25; I12 -5.26 -2.64 2.96; C13 -1.68 -2.89 1.46; H14 -2.74 -2.60 1.29; C15 -1.58 -4.36 1.91; H16 -2.53 -4.83 2.20; C17 -0.59 -4.33 3.00; H18 -0.18 -5.23 3.47; C19 -0.26 -3.05 3.34; H20 0.44 -2.77 4.12; Si(s) -3.32 0.58 0.05; Si(s) -5.81 -2.03 0.05; Ir(s) -0.89 -2.75 -0.66; Si(s) -1.12 -5.08 0.18"}}, "notes": ["cyclo[C(CH2CH3)(SiI3)CHCHCHCH]* is taken as it lands from the gas, with no full bond from its Si to the slab. A form with one may be much lower, and may be the one in which it lands on another face."], "run_times": ["a search for a fragment's poses with the learned potential PET-MAD (116 atoms): 1,211 s on 16 vCPUs (AMD EPYC).", "a search for a step's saddles with the learned potential PET-MAD (116 atoms): 2,187 s on 16 vCPUs (Intel Xeon).", "rev-vdW-DF2 search for a saddle and its ends in our DFT code, with the learned potential PET-MAD choosing the steps, 2 runs (116 atoms): 1,066 to 2,392 s each on 16 vCPUs (AMD EPYC, Intel Xeon).", "rev-vdW-DF2 relaxation of a slab in our DFT code (96 atoms): 55 s on 16 vCPUs (AMD EPYC).", "rev-vdW-DF2 single point on a slab in our DFT code, with a search for lower electronic states, 3 runs (96 to 116 atoms): 26 to 1,227 s each on 16 vCPUs (AMD EPYC, Intel Xeon).", "r²SCAN+rVV10 single point on a slab in our DFT code, with a search for lower electronic states, 2 runs (96 to 116 atoms): 161 to 600 s each on 16 vCPUs (AMD EPYC, Intel Xeon).", "optB88-vdW single point on a slab in our DFT code, with a search for lower electronic states, 2 runs (96 to 116 atoms): 31 to 70 s each on 16 vCPUs (AMD EPYC).", "RPBE single point on a slab in our DFT code, with a search for lower electronic states, 2 runs (96 to 116 atoms): 26 to 65 s each on 16 vCPUs (AMD EPYC, Intel Xeon).", "searches for saddles and their ends with a learned potential, and not DFT (116 atoms): 75 s on one shared H100.", "rev-vdW-DF2 force constants of an adsorbate by finite differences in our DFT code, 4 runs (116 atoms): 655 to 2,237 s each on 16 vCPUs (AMD EPYC, Intel Xeon)."]}